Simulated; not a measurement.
{"formula": "RbMnZrS3", "space_group": "Cmcm", "property": "orbital make-up of the electronic states", "method": {"name": "r²SCAN, with Löwdin's projections of the states", "program": "our DFT code", "known_error": "In our tests on 61 crystals, our DFT code and VASP agreed within 0.05 eV on a centre and 1 point on a share nine times in ten, but another choice of orbitals often changes a share by 10 to 60% of itself, and typically moves a centre by 0.1 eV, or by 0.3 for an early metal's d and 0.7 for a metal's p."}, "notes": ["Our DFT code projects the states on free atoms' orbitals, made orthogonal by Löwdin's method, and our own script averages over energy, so counts and shares are approximate.", "A shell's centre is the mean energy of the middle 80% of its filled states, over all its element's atoms, and its marks are the means around their 10% and 90% points. Its count includes its share of the bonds, so a formally empty shell has one too.", "Energies are from the Fermi level, and states are counted down to −12 eV, or −17 for Rb 4p, Zr 4d and S 3p. A shell may have gaps between its marks, so its centre is a mean and needn't be a level. Weight in a distant band can pull a mark far out, and the centre too.", "Densities of states are of both spins, and are converged to about 5%, except beside narrow peaks and in dips. Those at the Fermi level are averaged over about 0.1 eV, so beside a steep edge they take in its tail.", "The empty d shell of Rb isn't projected on, though those of Ca, Sr and Ba are. So the other atoms' figures take in part of that weight, and can read up to about a fifth higher than they would beside one of those three.", "The rest of the states lies in shells that aren't named, such as most elements' outer s, or in no orbital, as between the atoms. Most metals' empty p shells aren't projected on, so their neighbours' counts and shares take in part of that weight.", "These states are calculated without spin–orbit coupling, which would split Rb 4p.", "The remaining notes are on the crystal's structure and ground state.", "Without a U, r²SCAN can turn an insulating sulfide or selenide with moments into a metal, as r²SCAN did GaV₄S₈ in our tests, though most such metals had no gap in HSE06 either.", "r²SCAN can give a metal moments that are too large, or that the real one lacks, and can choose the wrong order."], "caution": "The crystal's structure or ground state is in some doubt; see the notes after the results.", "structure": {"cell": {"a": 3.839, "b": 14.856, "c": 9.986}, "sites": [["Rb", "4c", 0, 0.261, 0.25], ["Mn", "4c", 0, 0.538, 0.25], ["Zr", "4a", 0, 0, 0], ["S", "4c", 0, 0.9438, 0.25], ["S", "8f", 0, 0.3826, 0.5493]], "relaxed_in": "r²SCAN", "starting_structure": "a calculated one from the Alexandria database"}, "values": {"filled_shells": {"Rb 4p": {"electrons_per_atom": 6.0, "centre_eV": -12.24, "lower_mark_eV": -12.5, "upper_mark_eV": -12.1}, "Mn 3d": {"electrons_per_atom": 5.5, "centre_eV": -3.35, "lower_mark_eV": -5.3, "upper_mark_eV": -1.3}, "Zr 4d": {"electrons_per_atom": 2.8, "centre_eV": null, "lower_mark_eV": null, "upper_mark_eV": -0.5}, "S 3p": {"electrons_per_atom": 4.9, "centre_eV": -4.24, "lower_mark_eV": -5.7, "upper_mark_eV": -2.3}}, "states_at_the_fermi_level_per_eV_per_atom": 0.22, "mean_states_per_eV_per_atom_in_ranges_from_the_fermi_level": {"−1.5 to 0 eV": 0.21, "−0.3 to 0 eV": 0.18, "0 to 0.3 eV": 0.3, "0 to 1.5 eV": 0.42}, "shares_at_the_fermi_level_percent": {"Zr 4d": 59, "Mn 3d": 22, "S 3p": 11, "the rest": 8}, "states_at_the_fermi_level_per_eV_per_atom_of_its_element": {"Mn 3d": 0.29, "Zr 4d": 0.77, "S 3p": 0.049}}, "ground_state": {"method": "r²SCAN", "program": "our DFT code", "energy_above_hull_meV_per_atom": 16, "magnetic_order": "ferrimagnetic", "kind_of_order_is_decided_in_this_method": false}, "notes_on_the_results": {"notes": ["Part of Zr 4d lies far down, among the s bands, which pull its lower mark down to −10.1 eV, and can pull its centre too, which comes out at −3.93 eV, so neither is given as a value.", "Within 1.5 eV of the Fermi level the density of states, per eV and atom and averaged over about 0.1 eV, is highest (0.87) at the upper end of that range. Within 1.5 eV of the Fermi level it is lowest (0.084) at −1.05 eV.", "The remaining notes are on the crystal's structure and ground state.", "The magnetic order is undecided, since the lowest states are too close to rank with confidence."]}, "run_times": {"this_property": ["Our DFT code, r²SCAN single point with density of states (12 atoms, 400 k-points, 2,268-point k-mesh for the density of states, spin-polarised): 3.7 min on 16 vCPUs (Intel Xeon)."]}}